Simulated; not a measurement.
{"film": "amorphous In–Ga–Zn oxide (In:Ga:Zn = 1:3:2)", "defect": "one added H", "method": "Plane-wave PAW DFT in VASP 6.6.1, with the potentials In_d, Ga_d_GW, Zn, O and H, at 450 eV, in a periodic amorphous cell of about 72 metal atoms, made self-consistent at the one k-point (¼, ¼, ¼). Each run begins with a rough one in PBEsol, which in a charged cell gives a BRMIX warning, as it starts from neutral atoms. Every run is a single point at a structure that r²SCAN relaxed in our DFT code, in a cell that a learned potential had quenched. A defect's structure is a minimum from a search about one site. It needn't be the lowest there, nor its charge the stable one. The cell has one defect for about 100 O, and a uniform background cancels any charge. Its O are matched to the perfect film's by the least movement, which also names any vacant site, and a distance from the defect is from the nearest of that site and its H. The O K edge is the absorption of X-rays by one O's 1s electron, in the dipole approximation, as the mean of three polarisations. The cell is made self-consistent, without spin, with a whole 1s electron or half of one taken from that O and from the cell, in the meta-GGA r²SCAN or LAK. With that density held, the empty levels are found at four special k-points. A line's energy is its level, plus the cost in total energy of the whole hole in the same functional, plus one constant for each method, which puts crystalline ZnO's highest peak at 537.6 eV, the median of seven published spectra, which span 1.1 eV. Lines are Gaussians, 1 eV wide at half height, and there are no vibrations or excitations of a second electron. Everything is for 528 to 548 eV. The edge is where the cross-section first reaches 0.25 Mb, the mean energy is weighted by it, and a peak is a maximum that stands out by 3% of the highest. An initial-state shift is the depth of r²SCAN's 1s level with no hole, less the mean in the perfect cell. For that, the levels of the half of the atoms that lie furthest from the defect are aligned with the perfect cell's. The O is the hydroxyl's, or at a vacancy the one within 4 Å whose level the vacancy changes most, up or down. It's compared with the O at the same site of the perfect film. A film's spectrum would be the mean over all its O. The initial-state shifts aren't corrected for the charged defect's periodic images or background. In, Ga and Zn count as bonded to O within 2.65, 2.35 and 2.5 Å, and to H within 2.45, 2.2 and 2.25, and H to O within 1.3.", "film's_making": "The film is modelled by 8 cubic, periodic and stoichiometric cells of 168 atoms, with no surface and no hydrogen of their own. A learned potential cooled each from a melt, at 10 K/ps from 1,900 to 700 K, at no pressure. r²SCAN relaxed the cells to zero pressure, though a cube keeps a shear stress of about 1 GPa, and aged them: it put a vacancy (neutral, and +2) or a proton at each O, or a hydride beside each metal atom, relaxed, undid that and relaxed again, and kept any form that was over 0.04 eV lower with no O–O or metal–metal bond. A wider search can still find lower ones. A sputtered or ALD film isn't made so, and its structure may differ.", "known_errors": "At three sites in r²SCAN with a whole hole, a 3×3×3 mesh in place of the four k-points changed the cross-section by 1% on average, and moved the edge and peaks by at most 0.1 eV, though a faint peak can come or go. No larger cell was tried, and no second code has repeated a spectrum.", "lab_check": "Six measured peaks of crystalline β-Ga₂O₃, In₂O₃ and Mg(OH)₂ were compared with our nearest ones. On the scale that we had fixed beforehand, from the highest peaks of ZnO and MgO, r²SCAN's with a whole hole were 1.0 eV off on average, or 30% of the peaks' spacing, which misses our bar of 15%. That matched different peaks of MgO, so after seeing the spectra we set the scale here on ZnO alone. On it the miss is 0.5 eV (15%) with a whole hole in either functional, which is no fresh test. Half a hole does as well on the oxides, but gives no separate first peak in the hydroxide. The heights weren't checked, and we found no measured spectrum of a film like these or of a defect.", "series": "O K edges: added H atoms in amorphous In–Ga–Zn oxide (In:Ga:Zn = 1:3:2)", "cell": {"name": "cell 3, site 142", "atoms_with_no_defect": "In12 Ga36 Zn24 O96", "side_Å": 12.78, "film's_density_g/cm³": 5.48}, "charge": "+1", "hydrogen_is": "a hydroxyl", "atoms_within_4_Å_of_the_defect_or_described_below,_by_their_numbers_in_this_cell,_xyz_in_Å": "H 168: 0.00 0.00 0.00; O 125: -0.69 0.30 0.61; Ga 34: -0.15 2.13 1.23; Ga 22: -1.12 -0.83 2.19; O 161: 0.16 -2.16 1.55; O 83: 1.27 0.75 -2.24; O 153: -0.75 2.75 -0.38; In 11: -2.38 1.45 -0.73; O 104: 1.40 1.66 2.01; O 142: -1.74 0.42 -2.47; In 6: -0.25 -3.00 -1.31; O 110: 1.76 -2.79 -0.73; O 115: 0.33 -1.72 -3.01; O 89: -2.63 0.38 2.27; Zn 71: 2.15 2.32 -1.52; O 150: -2.21 -2.36 -1.35; In 8: 2.33 -2.29 1.33; Ga 31: 1.93 -0.85 -2.95; O 159: -0.53 0.16 3.73; In 9: -0.20 1.05 -3.70; Zn 70: 1.60 0.38 3.58; Ga 28: -2.57 -1.21 -2.73; O 102: -3.94 0.26 -0.10", "O": "atom 125", "is": "a hydroxyl's O", "neighbours_(and_how_many_O_each_metal_has)": "Ga at 1.99 Å (5 O), Ga at 2.00 Å (4 O), In at 2.44 Å (6 O); H at 0.970 Å", "from_the_defect_Å": 0.97, "in_the_perfect_film": "Ga at 1.86 Å (5 O), Ga at 1.87 Å (4 O), In at 2.18 Å (5 O)", "moved_from_there_Å": 0.11, "initial-state_shift_in_r²SCAN_eV": 1.52, "of_which_the_change_from_the_perfect_film_eV": 1.85, "absorption_in_the_perfect_film": {"cross-section_in_Mb_at_every_0.5_eV_from_528_eV": {"r²SCAN, whole hole": "0.00 0.00 0.00 0.00 0.00 0.01 0.04 0.12 0.27 0.48 0.68 0.81 0.87 0.97 0.99 0.89 0.82 0.72 0.63 0.56 0.60 0.69 0.65 0.59 0.59 0.65 0.62 0.58 0.59 0.48 0.39 0.40 0.41 0.39 0.34 0.29 0.30 0.33 0.36 0.36 0.34", "r²SCAN, half a hole": "0.00 0.00 0.00 0.00 0.01 0.02 0.07 0.16 0.30 0.45 0.57 0.65 0.75 0.90 0.96 0.99 1.01 0.96 0.82 0.71 0.78 0.84 0.78 0.70 0.71 0.74 0.75 0.79 0.73 0.58 0.53 0.53 0.51 0.46 0.39 0.37 0.39 0.42 0.42 0.39 0.37", "LAK, whole hole": "0.00 0.00 0.00 0.00 0.00 0.01 0.04 0.13 0.30 0.51 0.69 0.79 0.84 0.92 0.95 0.91 0.84 0.70 0.60 0.54 0.59 0.66 0.62 0.55 0.56 0.62 0.60 0.55 0.55 0.46 0.39 0.41 0.41 0.37 0.32 0.28 0.29 0.33 0.36 0.36 0.34"}, "peaks_in_eV_(and_Mb)": {"r²SCAN, whole hole": "534.8 (1.00), 538.6 (0.70), 540.6 (0.65)", "r²SCAN, half a hole": "535.8 (1.01), 538.4 (0.84), 541.5 (0.79), 546.7 (0.43)", "LAK, whole hole": "534.9 (0.95), 538.5 (0.66), 540.6 (0.63), 547.2 (0.37)"}, "edge_eV": {"r²SCAN, whole hole": 531.94, "r²SCAN, half a hole": 531.84, "LAK, whole hole": 531.88}, "mean_energy_eV": {"r²SCAN, whole hole": 538.66, "r²SCAN, half a hole": 539.01, "LAK, whole hole": 538.63}}, "absorption_with_the_defect": {"cross-section_in_Mb_at_every_0.5_eV_from_528_eV": {"r²SCAN, whole hole": "0.00 0.00 0.00 0.00 0.00 0.00 0.00 0.00 0.00 0.01 0.05 0.16 0.32 0.65 1.10 1.40 1.46 1.41 1.37 1.02 0.68 0.63 0.65 0.67 0.65 0.62 0.60 0.59 0.60 0.56 0.51 0.47 0.47 0.42 0.35 0.38 0.45 0.43 0.38 0.34 0.37", "r²SCAN, half a hole": "0.00 0.00 0.00 0.00 0.00 0.00 0.00 0.00 0.00 0.01 0.03 0.08 0.18 0.35 0.57 0.77 0.98 1.22 1.41 1.32 1.10 0.99 0.92 0.89 0.90 0.87 0.79 0.73 0.72 0.71 0.66 0.65 0.61 0.49 0.43 0.49 0.52 0.48 0.41 0.38 0.47", "LAK, whole hole": "0.00 0.00 0.00 0.00 0.00 0.00 0.00 0.00 0.00 0.02 0.11 0.27 0.42 0.74 1.12 1.32 1.30 1.25 1.29 1.04 0.69 0.63 0.63 0.63 0.60 0.57 0.56 0.57 0.59 0.56 0.50 0.45 0.44 0.42 0.35 0.36 0.43 0.42 0.37 0.33 0.34"}, "peaks_in_eV_(and_Mb)": {"r²SCAN, whole hole": "535.8 (1.46), 546.1 (0.45)", "r²SCAN, half a hole": "537.1 (1.42), 545.9 (0.52)", "LAK, whole hole": "535.7 (1.33), 546.2 (0.43)"}, "edge_eV": {"r²SCAN, whole hole": 533.82, "r²SCAN, half a hole": 534.23, "LAK, whole hole": 533.44}, "mean_energy_eV": {"r²SCAN, whole hole": 539.38, "r²SCAN, half a hole": 540.12, "LAK, whole hole": 539.3}}, "change_from_the_perfect_film_eV": {"edge": {"r²SCAN, whole hole": 1.88, "r²SCAN, half a hole": 2.39, "LAK, whole hole": 1.55}, "mean energy": {"r²SCAN, whole hole": 0.72, "r²SCAN, half a hole": 1.11, "LAK, whole hole": 0.67}}, "run_times": ["r²SCAN ground state, with core levels and field gradients, in VASP, 2 runs (168 to 169 atoms): 661 to 757 s each on 16 vCPUs (AMD EPYC, Intel Xeon).", "r²SCAN single point with a core hole, and its absorption at that density, in VASP, 2 runs (168 to 169 atoms): 2,117 to 2,199 s each on 16 vCPUs (Intel Xeon).", "r²SCAN single point with half a core hole, and its absorption at that density, in VASP, 2 runs (168 to 169 atoms): 1,843 to 2,029 s each on 16 vCPUs (Intel Xeon).", "LAK single point with a core hole, and its absorption at that density, in VASP, 2 runs (168 to 169 atoms): 1,446 to 1,885 s each on 16 vCPUs (AMD EPYC, Intel Xeon).", "LAK ground state, with core levels and field gradients, in VASP, 2 runs (168 to 169 atoms): 608 to 956 s each on 16 vCPUs (AMD EPYC, Intel Xeon)."]}